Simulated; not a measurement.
{"formula": "EuAuP", "space_group": "P6_3/mmc", "property": "plasma frequency and Fermi velocity", "method": {"name": "r²SCAN", "program": "The DFT code and BoltzTraP2 26.3.1", "known_error": "In our tests on 28 metals, its plasma frequencies missed the measured ones by 13% in the median and were mostly too high, most of all in the magnets Fe and FeSn, at 1.7 and 2.6 times the measured."}, "notes": ["BoltzTraP2 interpolated the bands from 135 irreducible k-points. The sums over the Fermi surface are at 300 K, without spin–orbit coupling. The plasma frequency is Drude's, unscreened. All electrons are taken to have one mean free path λ, which isn't calculated. Correlations that make electrons heavier are left out.", "These are the figures of the magnetic order that is given, and can change much with that order.", "The remaining notes are on the crystal's structure and ground state.", "r²SCAN puts Eu's filled 4f levels too high, which narrows the gap of a compound of divalent Eu or closes it, and its volume can be 5% too small.", "r²SCAN can choose the wrong magnetic order in a metal."], "caution": "The crystal's structure or ground state is in some doubt; see the notes after the results.", "values": {"plasma_frequency_eV": 1.59, "rms_fermi_velocity_1e5_m_per_s": 3.32, "resistivity_times_mean_free_path_1e-16_ohm_m2": 67.1, "lowest_plasma_frequency_eV": 1.11, "highest_plasma_frequency_eV": 1.78, "resistivity_times_mean_free_path_along_best_axis_1e-16_ohm_m2": 54.6, "resistivity_times_mean_free_path_along_worst_axis_1e-16_ohm_m2": 123, "spin_polarisation_of_current_percent": 76}, "structure": {"cell": {"a": 4.292, "c": 8.288}, "sites": [["Eu", "2a", 0, 0, 0], ["Au", "2c", "1/3", "2/3", 0.25], ["P", "2d", "1/3", "2/3", 0.75]], "relaxed_in": "r²SCAN", "starting_structure": "a measured one from the Crystallography Open Database"}, "ground_state": {"method": "r²SCAN", "program": "dft", "energy_above_hull_meV_per_atom": 0, "magnetic_order": "ferromagnetic"}, "notes_on_the_results": {"notes": ["The plasma frequency is 1.78 eV in the ab plane and 1.11 along c, with a root mean square of 1.59.", "The resistivity times λ is 54.6 × 10⁻¹⁶ Ω m² in the ab plane and 123 along c, with a harmonic mean of 67.1.", "The mean plasma frequency is 1.49 eV for the majority spin and 0.55 eV for the minority spin, which add in squares. In these sums the two spins have 0.18 and 0.01 states per eV and atom, with root-mean-square velocities of 3.24 and 4.28 × 10⁵ m/s. With one relaxation time, the current's spin polarisation is 76%, in favour of the majority spin.", "The remaining notes are on the crystal's structure and ground state.", "Spin–orbit coupling takes the ground state's density of states at the Fermi level from 0.23 to 0.55 per eV per atom. So large a change may come from a sharp peak, and is then unreliable."]}, "run_times": {"this_property": ["r²SCAN single point with band energies (6 atoms, 864 k-points, bands at 64 k-points, spin-polarised): 32 s on 4 vCPUs (AMD EPYC).", "r²SCAN single point with band energies, 2 runs (6 atoms, 864 k-points, spin-polarised): 15 s (bands at 135 k-points) and 21 s (bands at 320 k-points) on 16 vCPUs (AMD EPYC).", "BoltzTraP2, band interpolation and Boltzmann transport, 2 runs (6 atoms, 22 bands): 16 s (64 irreducible k-points) and 16 s (135 irreducible k-points) on 4 vCPUs (Intel Xeon).", "Together these used 14 vCPU-minutes."]}}